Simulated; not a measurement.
{"formula": "BaLa2CoO5", "space_group": "Immm", "property": "band gap", "method": {"name": "HSE06, without phonons or spin–orbit coupling", "program": "dft", "known_error": "In our tests on 44 magnetic insulators of 3d metals, HSE06 missed the measured gap, mostly an edge of absorption, by 0.7 eV on average, and was usually too wide."}, "notes": ["Whether the gap is direct is judged in the zone of the magnetic cell, which is twice as large as the crystal's primitive cell and folds its bands.", "Excitations within a partly filled d shell can absorb light far below this gap.", "The remaining notes are on the crystal's structure and ground state.", "r²SCAN+U can choose the wrong magnetic order, or give one to a crystal that really has none."], "values": {"band_gap_eV": 3.05, "gap_type": "indirect, but nearly direct", "least_direct_gap_eV": 3.08, "sizes_of_the_largest_moments_within_atomic_spheres_μB": {"Co": 2.51}}, "structure": {"cell": {"a": 3.866, "b": 6.063, "c": 11.983}, "sites": [["Ba", "2a", 0, 0, 0], ["La", "4j", 0.5, 0, 0.2974], ["Co", "2c", 0.5, 0.5, 0], ["O", "2d", 0.5, 0, 0.5], ["O", "8l", 0, 0.2436, 0.3568]], "relaxed_in": "r²SCAN+U (U = 2.3 eV on Co)", "starting_structure": "a calculated one from the Open Quantum Materials Database"}, "ground_state": {"method": "r²SCAN+U", "program": "dft", "energy_above_hull_meV_per_atom": 18, "band_gap_eV": 2.23, "magnetic_order": "antiferromagnetic"}, "notes_on_the_results": {"notes": ["The remaining notes are on the crystal's structure and ground state.", "The crystal lies 18 meV per atom above another structure of this formula, one from our own calculations in space group I4/mcm."]}, "run_times": {"this_property": ["HSE06 single point with band energies (18 atoms, 3×3×3 k-mesh, bands at 6 k-points, spin-polarised): 42 s on 16 vCPUs (AMD EPYC)."]}}